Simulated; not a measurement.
{"formula": "C22H36N4O12", "space_group": "P-1", "property": "Bader charges", "method": {"name": "r²SCAN+rVV10, with Bader's analysis of the density", "program": "our DFT code", "known_error": "In our tests on over 100 crystals, our DFT code's and VASP's mean charges of an element differed by 0.01 e in the median, and by about 0.3 e at most, in perchlorates, where our DFT code's match a calculation with all the electrons."}, "notes": ["Sites are numbered by element in the order of the structure's list, and are given only where an element's atoms differ by 0.05 e or more.", "A Bader charge is not an oxidation state: in a salt it's usually smaller, and in an alloy it also counts how the atoms share the space.", "Our own script averages the atoms' charges, and gives any maximum of the density on a bond between two like atoms of a non-metal or metalloid to those atoms.", "The remaining notes are on the crystal's structure and ground state.", "In a crystal of molecules, the gap in r²SCAN+rVV10 was typically 35 to 45% narrower than by G₀W₀ in our tests."], "values": {"mean_charges_e": {"C": 0.57, "H": 0.2, "O": -1.26, "N": -1.14}, "charges_of_unlike_sites_e": {"C1": -0.05, "C2": -0.04, "C3": 1.74, "C4": 0.24, "C5": -0.05, "C6": 1.67, "C7": 1.71, "C8": 0.25, "C9": 0.28, "C10": 0.28, "C11": 0.28, "H1": 0.08, "H2": 0.08, "H3": 0.07, "H4": 0.12, "H5": 0.12, "H6": 0.1, "H7": 0.54, "H8": 0.08, "H9": 0.12, "H10": 0.54, "H11": 0.52, "H12": 0.08, "H13": 0.11, "H14": 0.08, "H15": 0.06, "H16": 0.66, "H17": 0.09, "H18": 0.09}, "mean_basin_volumes_Å3": {"C": 8.4, "H": 5.0, "O": 17.4, "N": 9.8}}, "structure": {"cell": {"a": 6.67, "b": 8.684, "c": 11.016, "alpha": 102.12, "beta": 90.93, "gamma": 92.61}, "sites": [["C", "2i", 0.0017, 0.3184, 0.1277], ["C", "2i", 0.075, 0.4998, 0.5407], ["C", "2i", 0.0961, 0.5311, 0.875], ["C", "2i", 0.0921, 0.0669, 0.6421], ["C", "2i", 0.1518, 0.3091, 0.207], ["C", "2i", 0.2441, 0.6195, 0.5569], ["C", "2i", 0.2447, 0.1585, 0.2151], ["C", "2i", 0.2844, 0.0822, 0.8382], ["C", "2i", 0.4241, 0.1902, 0.9316], ["C", "2i", 0.4271, 0.1968, 0.672], ["C", "2i", 0.4317, 0.6962, 0.236], ["H", "2i", 0.0449, 0.9543, 0.3104], ["H", "2i", 0.0563, 0.7873, 0.937], ["H", "2i", 0.0597, 0.1354, 0.5724], ["H", "2i", 0.0733, 0.4149, 0.6001], ["H", "2i", 0.1434, 0.0578, 0.881], ["H", "2i", 0.1563, 0.9559, 0.5995], ["H", "2i", 0.1664, 0.2692, 0.7718], ["H", "2i", 0.2086, 0.4144, 0.2717], ["H", "2i", 0.2903, 0.6762, 0.2792], ["H", "2i", 0.3075, 0.6819, 0.0591], ["H", "2i", 0.3054, 0.869, 0.15], ["H", "2i", 0.3527, 0.9714, 0.7982], ["H", "2i", 0.3536, 0.2998, 0.9712], ["H", "2i", 0.389, 0.2541, 0.5962], ["H", "2i", 0.4652, 0.1314, 1.0059], ["H", "2i", 0.4889, 0.6895, 0.6539], ["H", "2i", 0.4925, 0.0843, 0.6334], ["H", "2i", 0.4978, 0.5833, 0.2005], ["O", "2i", 0.0249, 0.406, 0.804], ["O", "2i", 0.1887, 0.0343, 0.1382], ["O", "2i", 0.2465, 0.5371, 0.9467], ["O", "2i", 0.2522, 0.7284, 0.5023], ["O", "2i", 0.3832, 0.5964, 0.6373], ["O", "2i", 0.3748, 0.1637, 0.3014], ["N", "2i", 0.2384, 0.161, 0.7336], ["N", "2i", 0.3888, 0.7673, 0.1276]], "relaxed_in": "r²SCAN+rVV10", "starting_structure": "a measured one from the Crystallography Open Database"}, "ground_state": {"method": "r²SCAN+rVV10", "program": "our DFT code", "energy_above_hull_meV_per_atom": 164, "magnetic_order": "none"}, "run_times": {"this_property": ["Our DFT code, r²SCAN+rVV10 single point with Bader charges (74 atoms, 72 k-points): 77 s on 16 vCPUs (Intel Xeon)."]}}